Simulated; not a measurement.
{"formula": "ZnInGaSe3S", "space_group": "P1", "property": "lattice thermal conductivity", "of": {"temperature_K": 300}, "method": {"name": "the phonons' Boltzmann equation with three-phonon, four-phonon and isotope scattering, and wave-like tunnelling between branches, on forces from r²SCAN+rVV10", "program": "The DFT code, phono3py 4.13 and FourPhonon 1.3, with our own scripts for the force constants", "known_error": "In our test of r²SCAN near 300 K on 44 crystals that are bonded in three dimensions, it lay typically 13% above single crystals' measured values and 50% above polycrystals', and one in ten was off by a factor of 2."}, "notes": ["In and Ga are ordered here on sites with like surroundings, over which a real sample may mix them at random. The conductivity is the ordered model's. Scattering by disorder is left out, so the disordered alloy's may be several times lower, above all where it mixes unlike masses.", "The conductivity is a mean over directions, for the perfect lattice as it is at 0 K, whether or not that survives to this temperature.", "The force constants were fitted to the forces in 296 randomly displaced supercells, with Born charges found by perturbation theory with r²SCAN.", "The strongest bonds set the cubic forces' share, which says little of a loosely held atom.", "The carriers' medians are weighted by the heat that each mode carries, and that of the free path needn't be the product of the other two. These medians follow whichever modes still carry the heat, so more scattering can raise them.", "Branches are counted from the lowest at each wavevector.", "The phonons' mesh has 1,859 wavevectors, and a listed mode's share of the heat is that of all its equivalent wavevectors together. The modes nearest Γ also stand for the longer waves that the mesh misses, so their shares, and those of the lowest frequencies, depend on the mesh.", "Tunnelling between branches is in the conductivity, and is left out of the shares of the heat and of the medians.", "The grains' walls are taken to scatter every phonon. The values by axis within one grain include tunnelling.", "An element's sites are numbered in the order in which the structure lists them.", "Wavevectors q are in the reciprocal axes of the conventional cell.", "The remaining notes are on the crystal's structure and ground state.", "The gap in r²SCAN+rVV10 is typically 20 to 30% too narrow, by our tests."], "values": {"conductivity_W_per_m_K": 6.8, "conductivity_by_axis_W_per_m_K": {"a": 5.8, "b": 6.1, "c": 7.8}, "principal_conductivities_W_per_m_K": [5.8, 6.0, 8.6], "isotopically_pure_conductivity_W_per_m_K": 6.9, "conductivity_in_100_nm_grains_W_per_m_K": 3.4, "conductivity_by_axis_within_one_100_nm_grain_W_per_m_K": {"a": 2.9, "b": 3.0, "c": 3.8}, "frequency_below_which_heat_is_carried_in_100_nm_grains_cm-1": {"50%": 46, "90%": 80}, "percent_of_heat_by_the_lowest_three_branches_in_100_nm_grains": 83, "lattice_thermal_diffusivity_mm2_per_s": 4.3, "isochoric_heat_capacity_MJ_per_m3_K": 1.57, "heat_carriers": {"median_free_path_nm": 100, "median_speed_km_per_s": 2.1, "median_lifetime_ps": 41, "percent_of_heat_capacity_that_carries_half_the_heat": 1.0}, "frequency_below_which_heat_is_carried_cm-1": {"50%": 37, "90%": 64}, "percent_of_heat_by_frequency_cm-1": {"0 to 10": 5, "10 to 20": 17, "20 to 30": 16, "30 to 40": 18, "40 to 50": 19, "50 to 60": 12, "60 to 70": 5, "70 to 80": 3, "80 to 90": 2, "over 90": 3}, "percent_of_heat_by_branch": {"1": 36, "2": 29, "3": 26, "4": 2, "5": 2, "6": 1, "7 to 21": 4}, "modes_that_carry_the_most_heat": [{"branch": 1, "at": "q = (0, 1/13, 0)", "equivalent_wavevectors": 2, "frequency_cm-1": 10, "speed_km_per_s": 2.8, "lifetime_ps": 340, "percent_of_heat": 1.9}, {"branch": 3, "at": "q = (1/13, 0, 0)", "equivalent_wavevectors": 2, "frequency_cm-1": 19, "speed_km_per_s": 3.7, "lifetime_ps": 170, "percent_of_heat": 1.6}, {"branch": 1, "at": "q = (1/13, 0, 0)", "equivalent_wavevectors": 2, "frequency_cm-1": 9, "speed_km_per_s": 2.7, "lifetime_ps": 290, "percent_of_heat": 1.5}, {"branch": 3, "at": "q = (0, 1/13, 0)", "equivalent_wavevectors": 2, "frequency_cm-1": 19, "speed_km_per_s": 3.8, "lifetime_ps": 140, "percent_of_heat": 1.4}, {"branch": 3, "at": "q = (0, 0, 1/11)", "equivalent_wavevectors": 2, "frequency_cm-1": 20, "speed_km_per_s": 3.5, "lifetime_ps": 150, "percent_of_heat": 1.2}, {"branch": 1, "at": "q = (0, 1/13, 1/11)", "equivalent_wavevectors": 2, "frequency_cm-1": 9, "speed_km_per_s": 1.9, "lifetime_ps": 430, "percent_of_heat": 1.1}, {"branch": 3, "at": "q = (1/13, 0, 1/11)", "equivalent_wavevectors": 2, "frequency_cm-1": 23, "speed_km_per_s": 4.0, "lifetime_ps": 88, "percent_of_heat": 1.0}, {"branch": 1, "at": "q = (1/13, 0, 1/11)", "equivalent_wavevectors": 2, "frequency_cm-1": 9, "speed_km_per_s": 1.9, "lifetime_ps": 390, "percent_of_heat": 0.9}], "heat_capacity_weighted_anharmonic_linewidth_percent_of_frequency": 1.1, "cubic_forces_at_classical_thermal_displacements_percent_of_harmonic": 19, "four_phonon_percent_of_heat_carrying_phonons_scattering": 9, "tunnelling_percent_of_conductivity": 1}, "structure": {"cell": {"a": 5.647, "b": 5.648, "c": 6.715, "alpha": 65.14, "beta": 65.15, "gamma": 89.31}, "sites": [["Zn", "1a", 0, 0, 0], ["In", "1a", 0.5076, 0.4884, 0.004], ["Ga", "1a", 0.7571, 0.2443, 0.5103], ["Se", "1a", 0.1151, 0.0817, 0.2824], ["Se", "1a", 0.3762, 0.8862, 0.725], ["Se", "1a", 0.6166, 0.6255, 0.2828], ["S", "1a", 0.8935, 0.3619, 0.739]], "relaxed_in": "r²SCAN+rVV10", "starting_structure": "a calculated one from the Open Quantum Materials Database"}, "ground_state": {"method": "r²SCAN+rVV10", "program": "dft", "energy_above_hull_meV_per_atom": 12, "magnetic_order": "none"}, "notes_on_the_results": {"notes": ["The direction of the lowest principal value lies 8° from a.", "The conductivity would be 10% higher without four-phonon scattering, and 1% lower in the relaxation-time approximation.", "Our own correction for the longest sound waves, which phono3py's mesh samples poorly, gives 10% of the conductivity.", "By the fitted force constants, the lowest optical mode at Γ is 74 cm⁻¹, with 53% of its kinetic energy on Se (24% on Se3 and 23% on Se1), 26% on In and 12% on Zn; and the lowest mode of the waves that double the cell, at q = (1/2, 1/2, 1/2), is 41 cm⁻¹, with 45% of its kinetic energy on Se (18% on Se3 and 18% on Se1), 25% on In, 16% on Ga and 12% on Zn. A mode can be low because its atoms are heavy, so these shares needn't show which atom is held most loosely.", "A separate calculation of its harmonic spectrum, by frozen waves, found no imaginary mode at its own wavevectors."]}, "run_times": {"this_property": ["Drawing of randomly displaced supercells: 2 s on 4 vCPUs (AMD EPYC).", "r²SCAN+rVV10 single point, 204 runs: from 6 s (21 atoms, 18 k-points) to 21 s (35 atoms, 12 k-points) on 16 vCPUs (AMD EPYC), summing to 37 min.", "r²SCAN+rVV10 single point, 96 runs: from 16 s (21 atoms, 12 k-points) to 32 s (28 atoms, 9 k-points) on 4 vCPUs (AMD EPYC), summing to 35 min.", "r²SCAN DFPT permittivity and Born charges with their ground state (7 atoms, 100 k-points, further k-points of its own for the field's response): 54 s on 16 vCPUs (AMD EPYC).", "phono3py and FourPhonon, phonon Boltzmann transport with three-phonon scattering and randomly sampled four-phonon processes, after a fit of force constants to given forces (7 atoms, 1,859 three-phonon q-points): 17 min on 16 vCPUs (AMD EPYC).", "Together these used 17 vCPU-hours."]}}